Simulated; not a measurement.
{"formula": "Na4GeS4", "space_group": "P-42_1c", "property": "relaxed structure and formation energy", "method": {"name": "r²SCAN", "program": "dft", "known_error": "On compounds other than oxides and halides in our tests, it missed measured formation enthalpies by 0.06 eV per atom and volumes by 1.6% on average. Its competing phases and elements may have used any of our builds. Put on one zero, their energies agreed within 0.13 meV per atom in nine of ten, but about one magnetic run in fifty ended in another state."}, "notes": ["A learned potential took the relaxation's first steps, and DFT finished it. No distortion of lower symmetry was looked for, except any that an order of spins or orbitals brings, so the crystal may be unstable against one.", "The hull is built from a list of measured and predicted phases of these elements, in the same method. Most of those were relaxed by a learned potential and then loosely by DFT, which in a few left the potential's cell as it was.", "The formation energy is relative to bcc Na, diamond Ge and orthorhombic S₈.", "Our list of phases has no other structure of this formula, so none was compared.", "The gap in r²SCAN is typically 20 to 30% too narrow, by our tests."], "values": {"formation_energy_eV_per_atom": -1.14, "energy_above_hull_meV_per_atom": 0, "cohesive_energy_eV_per_atom": 3.36, "band_gap_eV": 2.92, "gap_is_direct": true, "least_direct_gap_eV": 2.92, "density_g_per_cm3": 2.39, "volume_Å3_per_atom": 22.59, "magnetic_order": "none", "dimensions_of_bonding": 3, "is_polar": false, "nearest_neighbours_Å": {"Ge–S": 2.23, "Na–S": 2.77}, "neighbours": {"Na": "5 S at 2.77 to 3.13 Å", "Ge": "4 S at 2.23 Å [GeS₄ tetrahedron]", "S": "1 Ge at 2.23 Å and 5 Na at 2.77 to 3.13 Å"}, "shortest_distances_of_other_pairs_Å": {"Na–Na": 3.38, "Na–Ge": 3.5}, "lowest_mixture_of_other_formulas": [{"formula": "Na6Ge2S7", "space_group": "C2/c", "share_of_atoms": 0.833, "formation_energy_eV_per_atom": -1.096, "structure_is_from": "the Materials Project"}, {"formula": "Na2S", "space_group": "Fm-3m", "share_of_atoms": 0.167, "formation_energy_eV_per_atom": -1.274, "structure_is_from": "the Materials Project"}], "energy_above_that_mixture_meV_per_atom": -14}, "structure": {"cell": {"a": 7.698, "c": 6.86}, "sites": [["Na", "8e", 0.0919, 0.301, 0.4707], ["Ge", "2a", 0, 0, 0], ["S", "8e", 0.0879, 0.7754, 0.8194]], "relaxed_in": "r²SCAN", "before_relaxation": {"source": "a guess, made by putting other elements into another crystal's structure, and relaxing or resizing it with learned potentials", "space_group": "P-42_1c", "cell": {"a": 7.71, "c": 6.849}, "sites": [["Na", "8e", 0.0913, 0.3007, 0.4715], ["Ge", "2a", 0, 0, 0], ["S", "8e", 0.088, 0.7755, 0.8198]]}}, "notes_on_the_results": {"notes": ["Through its 5 S, Na shares edges with 5 Na and 1 Ge, and corners with 10 Na (Na–S–Na 103 to 156°) and 3 Ge. Through its 4 S, Ge shares edges with 4 Na, and corners with 12 Na.", "The relaxed crystal is itself among the listed phases, one built by analogy with a form of Na₄SnS₄.", "No moments survive from a start with parallel spins.", "The band gap is direct, at Γ."]}, "run_times": {"relaxation_and_ground_state": ["The learned potential PET-MAD, first guess at the structure, which DFT may not use (18 atoms): 10 s on 4 vCPUs (AMD EPYC).", "r²SCAN single point, 2 runs (18 atoms): 14 s (36 k-points, spin-polarised) and 30 s (96 k-points) on 4 vCPUs (Intel Xeon).", "r²SCAN relaxation (18 atoms, 36 k-points, 5 steps): 20 s on 4 vCPUs (Intel Xeon).", "r²SCAN single point with band energies, 2 runs (18 atoms, 36 k-points): 12 s (bands at 3 k-points) and 38 s (bands at 24 k-points) on 4 vCPUs (Intel Xeon).", "Together these used 8.3 vCPU-minutes."]}}